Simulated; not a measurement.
{"series": "On bare amorphous HfO₂, one Hf atom takes one CF₃COO after another", "what_changes": "their number", "about": "These values are gathered from the members' own records, and the series may have further members that aren't given here. A pair of members is compared in the methods that have both. The methods disagree on it if two put it in opposite orders, each by more than any stated margin, and it's otherwise too close to tell if one is within that margin. Signs are counted likewise. A percentage is null where the mean size is within the margin. Agreement between methods doesn't show that they're right.", "quantities": [{"quantity": "the energy to take up the last ligand from its acid, in eV", "methods_and_checks": ["A model of a step in thermal atomic layer etching. Materials and reagents are varied systematically, so this pair needn't be a known or workable etch. Each value is the energy of its equation's right side less the left, so a large positive one is a very unfavourable step. What isn't in square brackets is a gas. Each gas is the one written molecule, though some would condense or form dimers, as those of Al and Ga do strongly. Plane-wave PAW DFT, with no zero-point terms. Learned potentials proposed the structures, r²SCAN+rVV10 converged them, and any other method is a single point on those. RPBE has no dispersion term, so can put a state that dispersion binds, as it does a large adsorbed molecule, far too high. This sort missed our check against whether acetylacetone etches oxide powders continuously, a little or not at all, which tests only an order. Over 9 cases, the energy of an atom's whole removal from one flat face in r²SCAN+rVV10 put 7 of 20 like pairs (35%) in the measured order, where the mark was 75% and chance gives 50%. So these energies alone don't tell which oxides an acid etches. No other acid was tested. Split afterwards, 4 of 6 pairs of one valence were right, but only 3 of the other 14. The likely reason is that these energies lack the entropy of the gas that is used up, and so favour a metal that takes more ligands. With two or more ligands on the atom, one search alone can miss a far lower form. "], "members": [{"member": "1", "note": "[surface] + CF₃COOH → [Hf with 1 CF₃COO, 1 H]. Its own record lists a doubt.", "r²SCAN+rVV10": -3.2, "HSE06-D3(BJ)": -3.0, "rev-vdW-DF2": -2.72, "ωB97M-V": -3.33}, {"member": "2", "note": "[Hf with 1 CF₃COO, 1 H] + CF₃COOH → [Hf with 2 CF₃COO, 2 H]. By a learned potential, the surface with 2 CF₃COO on its Hf atom and 2 H on its O atoms is metastable by about 0.4 eV. Its own record lists a doubt.", "r²SCAN+rVV10": -2.17, "HSE06-D3(BJ)": -2.04, "rev-vdW-DF2": -1.77, "ωB97M-V": -2.22}, {"member": "3", "note": "[Hf with 2 CF₃COO, 2 H] + CF₃COOH → [Hf with 3 CF₃COO, 3 H]. With 3 CF₃COO, a ligand is mainly bonded to a neighbouring Hf atom. By a learned potential, the surface with 3 CF₃COO on its Hf atom and 3 H on its O atoms is metastable by about 0.7 eV. Its own record lists a doubt.", "r²SCAN+rVV10": -1.4, "HSE06-D3(BJ)": -1.23, "rev-vdW-DF2": -1.11, "RPBE": -0.06, "ωB97M-V": -1.39}, {"member": "4", "note": "[Hf with 3 CF₃COO, 3 H] + CF₃COOH → [Hf with 4 CF₃COO, 4 H]. With 3 CF₃COO, a ligand is mainly bonded to a neighbouring Hf atom. With 4 CF₃COO, 1 of the surface's own O has changed site. That state's energy includes this, on which the methods can differ much. With 4 CF₃COO, the Hf atom has moved 2.2 Å from its site, and is already partly removed. By a learned potential, the surface with 4 CF₃COO on its Hf atom and 4 H on its O atoms is metastable by about 0.9 eV. Its own record lists a doubt.", "r²SCAN+rVV10": -1.18, "HSE06-D3(BJ)": -0.99, "rev-vdW-DF2": -0.97, "ωB97M-V": -0.98}]}]}